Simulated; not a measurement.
{"material": "Ni₂Si on 3C-SiC(110)", "family": "contacts to silicon carbide", "design": {"semiconductor": "3C-SiC", "face": "(110)", "contact": "Ni2Si"}, "name": "Ni₂Si on 3C-SiC(110)", "semiconductor": "3C-SiC", "semiconductor_face": "(110)", "contact": "Ni2Si", "contact_structure": "Co₂Si type", "contact_space_group": "Pnma", "spin": "none, so any magnetic order is left out", "terminating_element": null, "segregated_element": null, "method": "Periodic cells of alternating semiconductor and contact, each with two interfaces and its own orientation of the contact, which takes the strain. The learned potential PET-MAD chose each cell's endings and arrangement. Our DFT code then relaxed all but the semiconductor's middle in r²SCAN (PAW, 480 eV). A barrier joins r²SCAN's Fermi level to the bulk's HSE06 band edges through the electrostatic potential in that middle, with spin–orbit coupling in the valence edge. It and the interface energy are means of the cell's two interfaces. The interface energy is against the bulk semiconductor and the strained contact, whose strain energy is the learned potential's, at the chemical potentials given, which are in the middle of any range that is left free, and against the pure element for any added atoms. That with no reservoir has each cell at the potentials that favour it least, of those that the two crystals allow. A relaxation has settled once its forces are under 0.12 eV/Å and the next step promises under 0.03 eV, or once they are under 0.35 eV/Å and two steps have gained under 0.03 eV.", "check_against_measurements": {"summary": "This method failed its comparison with measurements on such contacts. Against 8 published barriers of cleanly laid or reacted contacts on bare 6H-SiC, it was 0.39 eV off (root mean square), and 0.18 eV too high on average. Seven more, on oxygen-covered 3C-SiC, were 0.71 eV too low. Over all 15, the difference between two contacts was 0.51 eV off, which is worse than the 0.41 eV of predicting none, and had the right sign in only 12 of 23 pairs that differ by 0.2 eV or more. Most compounds, and interface energies, are unchecked. The calculated gaps are 0.11 to 0.14 eV under the measured ones in Hara's thesis (Kyoto University). So these values are this method's, and aren't known to be a real contact's.", "properties": {}}, "notes": ["with one cell, the barrier is that of the arrangement found, and another search could give a different one", "every interface is clean and at 0 K; the search lets the outer 3 to 4 Å of each crystal mix, which for a reactive metal can take up most or all of the contact, as that may be only 11 Å thick", "the search is short and can miss the lowest arrangement, and the barriers have no image lowering or band bending", "the k-mesh is shifted to leave out the zone's centre, so states at a band's very edge aren't sampled; a negative barrier means that the Fermi level lies in the band, and its size is rough", "VASP supplied the band edges' small steps from the k-mesh to the true extrema, and the spin–orbit shift"], "electron_barrier_eV": 0.69, "hole_barrier_eV": 1.54, "hse06_band_gap_eV": 2.22, "interface_energy_J_per_m2": 2.31, "interface_energy_with_no_reservoir_J_per_m2": 2.41, "values_are": "means over the cells", "cells_without_a_result": 0, "barrier_standard_error_eV": 0.27, "barrier_standard_error_is": "from the 0.27 eV by which such a contact's cells usually scatter", "chemical_potentials_against_the_elements_eV": {"Si": -0.36, "C": -0.36, "Ni": -0.62}, "cells": [{"contact_face": "(001)", "contact_strains_percent": [1.9, -3.9], "area_angstrom2": 53.6, "formula": "C48Ni44Si72", "electron_barrier_eV": 0.69, "hole_barrier_eV": 1.54, "interface_energy_J_per_m2": 2.31, "k_mesh": [4, 4, 1], "largest_force_eV_per_angstrom": 0.072, "relaxation_settled": true, "thickest_mixed_layer_angstrom": 0.0, "contact_atoms": 68, "contact_atoms_over_3.6_angstrom_from_the_semiconductors": 42, "structure_from_the_learned_potential": {"lattice_angstrom": [[6.157, 0.0, 0.0], [0.0, 8.707, 0.0], [-1.544, 2.168, 32.649]], "species": ["Ni", "Ni", "Ni", "Ni", "Ni", "Ni", "Si", "Si", "Si", "Ni", "Ni", "Ni", "Ni", "Si", "Ni", "Ni", "Si", "Si", "Ni", "Si", "C", "C", "Si", "Si", "C", "C", "Si", "Si", "Si", "C", "C", "Si", "C", "Si", "C", "Si", "C", "Si", "C", "Si", "C", "Si", "C", "Si", "C", "Si", "C", "Si", "C", "Si", "C", "Si", "C", "Si", "C", "Si", "C", "Si", "C", "Si", "C", "Si", "C", "Si", "C", "Si", "C", "Si", "C", "Si", "C", "Si", "C", "Si", "C", "Si", "C", "Si", "C", "Si", "C", "Si", "C", "Si", "C", "Si", "C", "Si", "C", "Si", "C", "Si", "C", "Si", "C", "Si", "C", "Si", "C", "C", "Si", "C", "Si", "C", "C", "Si", "Si", "Si", "C", "C", "Si", "Si", "C", "C", "Si", "Ni", "Si", "Si", "Ni", "Ni", "Si", "Ni", "Ni", "Ni", "Ni", "Si", "Si", "Si", "Ni", "Ni", "Ni", "Ni", "Ni", "Ni", "Si", "Si", "Si", "Ni", "Ni", "Ni", "Ni", "Ni", "Ni", "Si", "Si", "Si", "Ni", "Ni", "Ni", "Ni", "Ni", "Ni", "Si", "Si", "Si", "Ni", "Ni", "Ni", "Ni", "Ni", "Ni", "Si", "Si", "Si"], "cartesian_positions_angstrom": [[0.905, 5.217, -13.04], [5.045, 8.146, -12.987], [3.029, 2.334, -13.003], [0.958, 0.844, -12.61], [2.927, 6.704, -12.511], [5.048, 3.823, -12.315], [2.929, 4.401, -11.849], [0.805, 7.402, -11.797], [5.139, 1.657, -11.626], [3.254, 0.325, -11.553], [1.101, 3.11, -11.522], [5.103, 6.166, -11.244], [1.497, 5.624, -10.616], [1.425, 1.056, -10.422], [3.352, 2.467, -10.36], [5.625, 8.529, -10.276], [3.229, 7.243, -10.262], [5.96, 4.285, -10.045], [3.741, 4.813, -9.763], [1.458, 6.507, -8.483], [6.108, 7.619, -8.488], [3.135, 3.324, -8.484], [1.572, 2.277, -8.434], [4.637, 2.216, -8.432], [-0.001, 3.276, -8.434], [3.046, 7.531, -8.404], [4.629, 6.522, -8.356], [0.001, -0.002, -6.981], [3.069, 0.005, -6.976], [4.616, 1.075, -6.955], [1.544, 1.102, -6.951], [3.085, 4.374, -6.94], [1.523, 5.421, -6.924], [0.001, 4.346, -6.887], [4.632, 5.415, -6.857], [4.622, 6.549, -5.368], [3.074, 3.263, -5.398], [4.611, 2.17, -5.392], [3.078, 7.632, -5.404], [1.54, 6.536, -5.395], [6.157, 3.244, -5.374], [1.543, 2.169, -5.386], [6.163, 7.634, -5.398], [0.0, 0.0, -3.848], [4.618, 5.442, -3.848], [0.0, 4.354, -3.848], [4.618, 1.088, -3.848], [3.079, 0.0, -3.848], [1.539, 5.442, -3.848], [3.079, 4.354, -3.848], [1.539, 1.088, -3.848], [1.539, 2.177, -2.309], [0.0, 7.619, -2.309], [1.539, 6.531, -2.309], [0.0, 3.265, -2.309], [4.618, 2.177, -2.309], [3.079, 7.619, -2.309], [4.618, 6.531, -2.309], [3.079, 3.265, -2.309], [3.079, 4.354, -0.77], [1.539, 1.088, -0.77], [3.079, 0.0, -0.77], [1.539, 5.442, -0.77], [6.157, 4.354, -0.77], [4.618, 1.088, -0.77], [6.157, 0.0, -0.77], [4.618, 5.442, -0.77], [4.618, 6.531, 0.77], [3.079, 3.265, 0.77], [4.618, 2.177, 0.77], [3.079, 7.619, 0.77], [1.539, 6.531, 0.77], [0.0, 3.265, 0.77], [1.539, 2.177, 0.77], [0.0, 7.619, 0.77], [0.0, 0.0, 2.309], [4.618, 5.442, 2.309], [0.0, 4.354, 2.309], [4.618, 1.088, 2.309], [3.079, 0.0, 2.309], [1.539, 5.442, 2.309], [3.079, 4.354, 2.309], [1.539, 1.088, 2.309], [1.539, 2.177, 3.848], [0.0, 7.619, 3.848], [1.539, 6.531, 3.848], [0.0, 3.265, 3.848], [4.618, 2.177, 3.848], [3.079, 7.619, 3.848], [4.618, 6.531, 3.848], [3.079, 3.265, 3.848], [3.083, 4.373, 5.368], [1.535, 1.087, 5.398], [3.071, -0.007, 5.393], [1.538, 5.456, 5.405], [0.001, 4.359, 5.395], [4.618, 1.067, 5.373], [0.004, -0.007, 5.387], [4.624, 5.458, 5.399], [3.092, 3.236, 6.854], [4.619, 2.168, 6.887], [6.141, 3.243, 6.923], [1.545, 2.195, 6.94], [0.006, 7.632, 6.951], [3.077, 7.604, 6.955], [1.53, 6.534, 6.98], [4.619, 6.528, 6.984], [3.091, 4.34, 8.354], [1.509, 5.349, 8.404], [4.615, 1.096, 8.432], [3.095, 0.04, 8.43], [0.03, 0.098, 8.436], [1.594, 1.146, 8.483], [4.569, 5.436, 8.488], [6.078, 4.326, 8.484], [2.202, 2.632, 9.766], [4.422, 2.104, 10.044], [1.694, 5.061, 10.264], [4.086, 6.341, 10.278], [1.811, 0.283, 10.356], [6.038, 7.583, 10.423], [6.117, 3.443, 10.616], [3.563, 3.983, 11.248], [5.716, 0.927, 11.523], [1.71, 6.85, 11.554], [3.596, 8.18, 11.628], [5.423, 5.219, 11.798], [1.388, 2.216, 11.851], [3.508, 1.64, 12.318], [1.388, 4.52, 12.514], [5.573, 7.368, 12.613], [1.485, 0.151, 13.006], [3.503, 5.962, 12.988], [5.52, 3.032, 13.042], [5.568, 0.854, 13.806], [1.43, 6.659, 13.828], [3.453, 3.772, 13.645], [3.643, 8.235, 14.041], [5.653, 5.316, 14.108], [1.605, 2.416, 14.094], [5.96, 7.694, 15.053], [1.882, 4.782, 14.998], [3.942, 1.931, 14.953], [4.067, 6.38, 15.338], [6.135, 3.455, 15.313], [2.063, 0.559, 15.332], [6.139, 1.271, 16.058], [2.025, 7.077, 16.069], [4.064, 4.193, 16.046], [4.064, 8.548, 16.605], [6.139, 5.625, 16.593], [2.026, 2.724, 16.583], [6.135, 7.809, 17.338], [2.064, 4.912, 17.32], [4.068, 2.028, 17.313], [3.943, 6.285, 17.699], [5.961, 3.34, 17.599], [1.882, 0.426, 17.653], [5.651, 0.96, 18.543], [1.603, 6.768, 18.557], [3.642, 3.88, 18.61], [3.451, 8.124, 19.007], [5.569, 5.207, 18.844], [1.429, 2.303, 18.822]]}, "structure_relaxed_in_r2scan": {"lattice_angstrom": [[6.157, 0.0, 0.0], [0.0, 8.707, 0.0], [-1.583, 2.14, 32.652]], "species": ["Ni", "Ni", "Ni", "Ni", "Ni", "Ni", "Si", "Si", "Si", "Ni", "Ni", "Ni", "Ni", "Si", "Ni", "Ni", "Si", "Si", "Ni", "Si", "C", "C", "Si", "Si", "C", "C", "Si", "Si", "Si", "C", "C", "Si", "C", "Si", "C", "Si", "C", "Si", "C", "Si", "C", "Si", "C", "Si", "C", "Si", "C", "Si", "C", "Si", "C", "Si", "C", "Si", "C", "Si", "C", "Si", "C", "Si", "C", "Si", "C", "Si", "C", "Si", "C", "Si", "C", "Si", "C", "Si", "C", "Si", "C", "Si", "C", "Si", "C", "Si", "C", "Si", "C", "Si", "C", "Si", "C", "Si", "C", "Si", "C", "Si", "C", "Si", "C", "Si", "C", "Si", "C", "C", "Si", "C", "Si", "C", "C", "Si", "Si", "Si", "C", "C", "Si", "Si", "C", "C", "Si", "Ni", "Si", "Si", "Ni", "Ni", "Si", "Ni", "Ni", "Ni", "Ni", "Si", "Si", "Si", "Ni", "Ni", "Ni", "Ni", "Ni", "Ni", "Si", "Si", "Si", "Ni", "Ni", "Ni", "Ni", "Ni", "Ni", "Si", "Si", "Si", "Ni", "Ni", "Ni", "Ni", "Ni", "Ni", "Si", "Si", "Si", "Ni", "Ni", "Ni", "Ni", "Ni", "Ni", "Si", "Si", "Si"], "cartesian_positions_angstrom": [[0.917, 5.23, -13.113], [5.046, 8.142, -13.037], [3.015, 2.329, -13.05], [0.931, 0.856, -12.577], [2.938, 6.682, -12.503], [5.055, 3.823, -12.342], [2.927, 4.381, -11.852], [0.816, 7.386, -11.818], [5.101, 1.648, -11.646], [3.246, 0.286, -11.52], [1.097, 3.125, -11.504], [5.111, 6.158, -11.293], [1.47, 5.613, -10.642], [1.432, 1.074, -10.415], [3.377, 2.438, -10.345], [5.675, 8.502, -10.318], [3.225, 7.173, -10.248], [5.919, 4.3, -10.028], [3.725, 4.846, -9.786], [1.46, 6.49, -8.496], [6.098, 7.601, -8.491], [3.132, 3.338, -8.471], [1.571, 2.291, -8.428], [4.627, 2.248, -8.391], [-0.002, 3.291, -8.433], [3.044, 7.523, -8.408], [4.623, 6.489, -8.359], [-0.001, -0.005, -6.984], [3.071, 0.002, -6.976], [4.618, 1.074, -6.951], [1.544, 1.103, -6.956], [3.086, 4.378, -6.929], [1.523, 5.424, -6.922], [0.001, 4.35, -6.876], [4.636, 5.42, -6.838], [4.625, 6.553, -5.363], [3.074, 3.263, -5.394], [4.611, 2.172, -5.389], [3.078, 7.633, -5.405], [1.54, 6.538, -5.396], [6.156, 3.244, -5.372], [1.542, 2.17, -5.386], [6.166, 7.637, -5.399], [0.0, 0.0, -3.848], [4.618, 5.442, -3.848], [0.0, 4.354, -3.848], [4.618, 1.088, -3.848], [3.079, 0.0, -3.848], [1.539, 5.442, -3.848], [3.079, 4.354, -3.848], [1.539, 1.088, -3.848], [1.539, 2.177, -2.309], [0.0, 7.619, -2.309], [1.539, 6.531, -2.309], [0.0, 3.265, -2.309], [4.618, 2.177, -2.309], [3.079, 7.619, -2.309], [4.618, 6.531, -2.309], [3.079, 3.265, -2.309], [3.079, 4.354, -0.77], [1.539, 1.088, -0.77], [3.079, 0.0, -0.77], [1.539, 5.442, -0.77], [6.157, 4.354, -0.77], [4.618, 1.088, -0.77], [6.157, 0.0, -0.77], [4.618, 5.442, -0.77], [4.618, 6.531, 0.77], [3.079, 3.265, 0.77], [4.618, 2.177, 0.77], [3.079, 7.619, 0.77], [1.539, 6.531, 0.77], [0.0, 3.265, 0.77], [1.539, 2.177, 0.77], [0.0, 7.619, 0.77], [0.0, 0.0, 2.309], [4.618, 5.442, 2.309], [0.0, 4.354, 2.309], [4.618, 1.088, 2.309], [3.079, 0.0, 2.309], [1.539, 5.442, 2.309], [3.079, 4.354, 2.309], [1.539, 1.088, 2.309], [1.539, 2.177, 3.848], [0.0, 7.619, 3.848], [1.539, 6.531, 3.848], [0.0, 3.265, 3.848], [4.618, 2.177, 3.848], [3.079, 7.619, 3.848], [4.618, 6.531, 3.848], [3.079, 3.265, 3.848], [3.085, 4.374, 5.364], [1.532, 1.084, 5.393], [3.07, -0.005, 5.389], [1.539, 5.455, 5.405], [-0.0, 4.36, 5.396], [4.616, 1.065, 5.372], [0.002, -0.01, 5.388], [4.624, 5.46, 5.399], [3.094, 3.24, 6.84], [4.617, 2.171, 6.876], [6.139, 3.245, 6.92], [1.544, 2.198, 6.928], [0.003, 7.632, 6.959], [3.077, 7.603, 6.951], [1.53, 6.531, 6.976], [4.615, 6.523, 6.985], [3.08, 4.309, 8.359], [1.502, 5.343, 8.409], [4.612, 1.112, 8.433], [3.083, 0.068, 8.391], [0.028, 0.111, 8.429], [1.589, 1.159, 8.471], [4.556, 5.42, 8.491], [6.076, 4.31, 8.495], [2.179, 2.664, 9.788], [4.373, 2.117, 10.029], [1.681, 4.989, 10.249], [4.131, 6.315, 10.319], [1.828, 0.252, 10.344], [6.041, 7.596, 10.415], [6.081, 3.429, 10.64], [3.562, 3.968, 11.298], [5.7, 0.936, 11.506], [1.694, 6.806, 11.524], [3.549, 8.164, 11.644], [5.42, 5.194, 11.821], [1.373, 2.19, 11.85], [3.497, 1.628, 12.338], [1.382, 4.489, 12.501], [5.53, 7.37, 12.575], [1.452, 0.136, 13.048], [3.488, 5.943, 13.037], [5.512, 3.035, 13.11], [5.504, 0.829, 13.766], [1.4, 6.632, 13.782], [3.416, 3.734, 13.63], [3.614, 8.224, 14.063], [5.665, 5.317, 14.121], [1.587, 2.412, 14.108], [6.01, 7.734, 15.024], [1.932, 4.812, 14.99], [3.973, 1.962, 14.959], [4.145, 6.424, 15.366], [6.211, 3.515, 15.36], [2.114, 0.61, 15.361], [6.178, 1.311, 16.019], [2.072, 7.109, 16.025], [4.113, 4.223, 16.015], [4.111, 8.575, 16.637], [6.177, 5.663, 16.638], [2.069, 2.754, 16.631], [6.206, 7.865, 17.292], [2.113, 4.962, 17.288], [4.14, 2.067, 17.284], [3.966, 6.312, 17.691], [6.003, 3.374, 17.628], [1.926, 0.452, 17.661], [5.647, 0.95, 18.534], [1.574, 6.753, 18.545], [3.599, 3.86, 18.588], [3.399, 8.075, 19.027], [5.487, 5.169, 18.886], [1.38, 2.263, 18.871]]}}], "notes_on_the_results": {"notes": ["the search could add or remove atoms at the chemical potentials given, as if from a reservoir, and the interface energy includes what that gained; had the two crystals been their only source, with pure elements left over, the same cells would give 2.41 J/m², or less if those elements reacted in turn"]}, "run_times": ["structure search with the learned potential PET-MAD (164 atoms): 1,898 s on 16 vCPUs (AMD EPYC).", "r²SCAN relaxation in our DFT code (164 atoms): 82 s on 16 vCPUs (AMD EPYC).", "r²SCAN single point in our DFT code (164 atoms): 1,031 s on 16 vCPUs (Intel Xeon)."]}